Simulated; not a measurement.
{"formula": "Rb3SiF7", "space_group": "P4/mbm", "property": "electric field gradients and quadrupole couplings", "method": {"name": "r²SCAN", "program": "dft", "known_error": "In our tests on 74 crystals, 83 quadrupole couplings of various elements lay typically 10% from the measured ones, and within 25% four times in five, though small ones can be far off."}, "notes": ["The gradients are for atoms at rest. Vzz is the tensor's principal value of largest size. A coupling is the size of eQVzz/h, for the isotope's tabulated quadrupole moment Q (Stone, IAEA, INDC(NDS)-0833, 2021). A site's number counts its element's sites in the structure's order.", "The remaining notes are on the crystal's structure and ground state.", "The gap of a halide in r²SCAN is typically 25 to 35% too narrow, by our tests."], "structure": {"cell": {"a": 7.882, "c": 5.816}, "sites": [["Rb", "2a", 0, 0, 0], ["Rb", "4h", 0.1926, 0.6926, 0.5], ["Si", "2d", 0, 0.5, 0], ["F", "2b", 0, 0, 0.5], ["F", "4g", 0.1519, 0.6519, 0], ["F", "8k", 0.3929, 0.8929, 0.2076]], "relaxed_in": "r²SCAN", "starting_structure": "a measured one from the Crystallography Open Database"}, "values": {"sites": {"Rb1": {"Vzz_1e21_V_per_m2": -2.6, "asymmetry": 0.0, "Vzz_axis": "along c (towards a neighbouring F)", "isotope": "87Rb", "quadrupole_coupling_size_MHz": 8.4, "highest_NQR_line_MHz": 4.2}, "Rb2": {"Vzz_1e21_V_per_m2": -1.24, "asymmetry": 0.66, "Vzz_axis": "at right angles to c", "isotope": "87Rb", "quadrupole_coupling_size_MHz": 4.01, "highest_NQR_line_MHz": 2.14}, "Si": {"Vzz_1e21_V_per_m2": -0.27, "asymmetry": 0.76}, "F1": {"Vzz_1e21_V_per_m2": 0.42, "asymmetry": 0.0}, "F2": {"Vzz_1e21_V_per_m2": 10.8, "asymmetry": 0.02}, "F3": {"Vzz_1e21_V_per_m2": 11.4, "asymmetry": 0.07}}}, "ground_state": {"method": "r²SCAN", "program": "dft", "energy_above_hull_meV_per_atom": 0, "magnetic_order": "none"}, "run_times": {"this_property": ["r²SCAN single point with electric field gradients (22 atoms, 175 k-points): 16 s on 4 vCPUs (AMD EPYC)."]}}